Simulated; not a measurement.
{"formula": "K4TlF5", "space_group": "Immm", "property": "relaxed structure and formation energy", "method": {"name": "r²SCAN", "program": "our DFT code", "known_error": "On oxides and halides in our tests, it missed measured formation enthalpies by 0.07 eV per atom and volumes by 1% on average. Its competing phases and elements may have used any of our builds. Put on one zero, their energies agreed within 0.13 meV per atom in nine of ten, but about one magnetic run in fifty ended in another state."}, "notes": ["A learned potential took the relaxation's first steps, and DFT finished it. No distortion of lower symmetry was looked for, except any that an order of spins or orbitals brings, so the crystal may be unstable against one.", "The values with spin–orbit coupling rest on a further run, with no atom moved. All the others leave it out. In our tests on six compounds, our DFT code and VASP differed by 0.01 eV per atom on average in the coupling's effect on the formation energy.", "The hull is built from a list of measured and predicted phases of these elements, in the same method. Most of those were relaxed by a learned potential and then loosely by DFT, which in a few left the potential's cell as it was.", "Without spin–orbit coupling, which lowers free atoms of Tl, Pb, Bi and Po, the cohesive energy is too high.", "A label such as K1 counts that element's sites, in the structure's order.", "The formation energy is relative to bcc K, hcp Tl and F₂ molecules.", "Without spin–orbit coupling, the gap in r²SCAN of a halide of Tl or Pb is typically about 10% too narrow.", "With spin–orbit coupling a gap in r²SCAN is usually too narrow, so it needn't be nearer the real one than the gap without."], "structure": {"cell": {"a": 3.786, "b": 5.372, "c": 19.069}, "sites": [["K", "4i", 0, 0, 0.2026], ["K", "4i", 0, 0, 0.399], ["Tl", "2a", 0, 0, 0], ["F", "2d", 0.5, 0, 0.5], ["F", "4j", 0.5, 0, 0.1065], ["F", "4j", 0.5, 0, 0.3011]], "relaxed_in": "r²SCAN", "before_relaxation": {"source": "a calculated one, made by putting other elements into a structure from the Materials Project or the Crystallography Open Database and relaxing it with the learned potential PET-OMat", "space_group": "Immm", "cell": {"a": 3.88, "b": 5.473, "c": 19.371}, "sites": [["K", "4i", 0, 0, 0.2022], ["K", "4i", 0, 0, 0.3987], ["Tl", "2a", 0, 0, 0], ["F", "2d", 0.5, 0, 0.5], ["F", "4j", 0.5, 0, 0.1056], ["F", "4j", 0.5, 0, 0.3006]]}}, "values": {"formation_energy_eV_per_atom": -2.707, "energy_above_hull_meV_per_atom": 12, "cohesive_energy_eV_per_atom": 3.7, "band_gap_eV": 3.94, "gap_is_direct": true, "least_direct_gap_eV": 3.94, "density_g_per_cm3": 3.9, "volume_Å3_per_atom": 19.39, "magnetic_order": "none", "formation_energy_with_spin_orbit_eV_per_atom": -2.689, "band_gap_with_spin_orbit_eV": 3.64, "least_direct_gap_with_spin_orbit_eV": 3.64, "dimensions_of_bonding": 3, "is_polar": false, "nearest_neighbours_Å": {"K–F": 2.64, "Tl–F": 2.69}, "neighbours": {"K1": "6 F (2 at 2.64, 2 at 2.67 and 2 at 2.69 Å) [KF₆ octahedron]", "K2": "6 F (2 at 2.66, 2 at 2.69 and 2 at 2.70 Å) [KF₆ octahedron]", "Tl": "6 F (2 at 2.69 and 4 at 2.78 Å) [TlF₆ octahedron, angles 86 to 94°]", "F1": "2 Tl at 2.69 Å and 4 K at 2.70 Å", "F2": "4 K (2 at 2.64 and 2 at 2.69 Å) and 2 Tl at 2.78 Å", "F3": "6 K (2 at 2.66, 2 at 2.67 and 2 at 2.69 Å)"}, "shortest_distances_of_other_pairs_Å": {"K–K": 3.75, "Tl–Tl": 3.79, "K–Tl": 3.81}, "lowest_mixture_of_other_formulas": [{"formula": "KF", "space_group": "Fm-3m", "share_of_atoms": 0.8, "formation_energy_eV_per_atom": -2.929, "structure_is_from": "the Materials Project"}, {"formula": "TlF", "space_group": "Pbcm", "share_of_atoms": 0.2, "formation_energy_eV_per_atom": -1.882, "structure_is_from": "the Materials Project"}], "energy_above_that_mixture_meV_per_atom": 12}, "notes_on_the_results": {"notes": ["Through its 6 F, Tl shares edges with 2 Tl, and corners with 2 Tl (Tl–F–Tl 180°). That count leaves out K.", "Another structure of this formula, one from Alexandria in space group I4, lies 1 meV per atom below the crystal, which counts as a tie, and has nearly the same volume.", "No moments survive from a start with parallel spins.", "The band gap is direct, at the zone-boundary point k = (0.5, 0.5, 0.5). The valence bands are as high at the zone-boundary point k = (0.5, 0.5, 0), to within 0.01 eV. Here k is in the reciprocal axes of the conventional cell."]}, "run_times": {"relaxation_and_ground_state": ["Our DFT code, r²SCAN single point, 3 runs (10 atoms): from 9 s (36 k-points) to 17 s (48 k-points, spin-polarised) on 4 vCPUs (Intel Xeon), summing to 42 s.", "Our DFT code, r²SCAN relaxation (10 atoms, 48 k-points, 4 steps): 15 s on 4 vCPUs (Intel Xeon).", "Our DFT code, r²SCAN single point with band energies, 3 runs (10 atoms, 48 k-points): from 13 s (bands at 17 k-points) to 22 s (bands at 80 k-points) on 4 vCPUs (Intel Xeon), summing to 52 s.", "Our DFT code, r²SCAN+SOC single point with band energies, 2 runs (10 atoms, 36 k-points): 11 s (with a search for the band edges over many further k-points) and 13 s (bands at 11 k-points) on 16 vCPUs (Intel Xeon).", "Together these used 14 vCPU-minutes."]}}